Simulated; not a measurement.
{"formula": "Na2Te", "space_group": "Fm-3m", "property": "lattice thermal conductivity", "of": {"temperature_K": 300}, "method": {"name": "the phonons' Boltzmann equation with three-phonon, four-phonon and isotope scattering, and wave-like tunnelling between branches, on forces from r²SCAN+rVV10", "program": "The DFT code, phono3py 4.13 and FourPhonon 1.3, with our own scripts for the force constants", "known_error": "In our test of r²SCAN near 300 K on 44 crystals that are bonded in three dimensions, it lay typically 13% above single crystals' measured values and 50% above polycrystals', and one in ten was off by a factor of 2."}, "notes": ["The conductivity is a mean over directions, for the perfect lattice as it is at 0 K, whether or not that survives to this temperature.", "The force constants were fitted to the forces in 70 randomly displaced supercells, with Born charges found by perturbation theory with r²SCAN.", "The strongest bonds set the cubic forces' share, which says little of a loosely held atom.", "The carriers' medians are weighted by the heat that each mode carries, and that of the free path needn't be the product of the other two. These medians follow whichever modes still carry the heat, so more scattering can raise them.", "Branches are counted from the lowest at each wavevector.", "The phonons' mesh has 4,913 wavevectors, and a listed mode's share of the heat is that of all its equivalent wavevectors together. The modes nearest Γ also stand for the longer waves that the mesh misses, so their shares, and those of the lowest frequencies, depend on the mesh.", "Tunnelling between branches is in the conductivity, and is left out of the shares of the heat and of the medians.", "Wavevectors q are in the reciprocal axes of the conventional cell.", "The values leave out spin–orbit coupling.", "The remaining notes are on the crystal's structure and ground state.", "The gap in r²SCAN+rVV10 is typically 20 to 30% too narrow, by our tests.", "With spin–orbit coupling a gap in r²SCAN+rVV10 is usually too narrow, so it needn't be nearer the real one than the gap without."], "caution": "The crystal's structure or ground state is in some doubt; see the notes after the results.", "values": {"conductivity_W_per_m_K": 4.4, "isotopically_pure_conductivity_W_per_m_K": 4.4, "conductivity_in_100_nm_grains_W_per_m_K": 2.7, "frequency_below_which_heat_is_carried_in_100_nm_grains_cm-1": {"50%": 54, "90%": 144}, "percent_of_heat_by_the_lowest_three_branches_in_100_nm_grains": 79, "lattice_thermal_diffusivity_mm2_per_s": 3.4, "isochoric_heat_capacity_MJ_per_m3_K": 1.27, "heat_carriers": {"median_free_path_nm": 33, "median_speed_km_per_s": 1.9, "median_lifetime_ps": 18, "percent_of_heat_capacity_that_carries_half_the_heat": 1.7}, "frequency_below_which_heat_is_carried_cm-1": {"50%": 40, "90%": 133}, "percent_of_heat_by_frequency_cm-1": {"0 to 20": 29, "20 to 40": 21, "40 to 60": 24, "60 to 80": 11, "80 to 100": 2, "100 to 120": 0, "120 to 140": 5, "140 to 160": 6, "over 160": 2}, "percent_of_heat_by_branch": {"1": 30, "2": 27, "3": 30, "4": 2, "5": 3, "6": 4, "7 to 9": 4}, "modes_that_carry_the_most_heat": [{"branch": 3, "at": "q = (2/17, 0, 0)", "equivalent_wavevectors": 6, "frequency_cm-1": 19, "speed_km_per_s": 3.4, "lifetime_ps": 220, "percent_of_heat": 5.2}, {"branch": 3, "at": "q = (1/17, 1/17, 1/17)", "equivalent_wavevectors": 8, "frequency_cm-1": 17, "speed_km_per_s": 3.5, "lifetime_ps": 120, "percent_of_heat": 4.6}, {"branch": 1, "at": "q = (1/17, 1/17, 1/17)", "equivalent_wavevectors": 8, "frequency_cm-1": 9, "speed_km_per_s": 1.9, "lifetime_ps": 360, "percent_of_heat": 4.1}, {"branch": 2, "at": "q = (1/17, 1/17, 1/17)", "equivalent_wavevectors": 8, "frequency_cm-1": 9, "speed_km_per_s": 1.9, "lifetime_ps": 360, "percent_of_heat": 4.1}, {"branch": 1, "at": "q = (2/17, 2/17, 0)", "equivalent_wavevectors": 12, "frequency_cm-1": 15, "speed_km_per_s": 1.9, "lifetime_ps": 200, "percent_of_heat": 2.5}, {"branch": 3, "at": "q = (3/17, 1/17, 1/17)", "equivalent_wavevectors": 24, "frequency_cm-1": 31, "speed_km_per_s": 3.3, "lifetime_ps": 34, "percent_of_heat": 2.5}, {"branch": 3, "at": "q = (2/17, 2/17, 0)", "equivalent_wavevectors": 12, "frequency_cm-1": 27, "speed_km_per_s": 3.4, "lifetime_ps": 45, "percent_of_heat": 1.8}, {"branch": 1, "at": "q = (3/17, 1/17, 1/17)", "equivalent_wavevectors": 24, "frequency_cm-1": 18, "speed_km_per_s": 2.0, "lifetime_ps": 70, "percent_of_heat": 1.8}], "heat_capacity_weighted_anharmonic_linewidth_percent_of_frequency": 2.0, "cubic_forces_at_classical_thermal_displacements_percent_of_harmonic": 29, "four_phonon_percent_of_heat_carrying_phonons_scattering": 12, "tunnelling_percent_of_conductivity": 2}, "structure": {"cell": {"a": 7.24}, "sites": [["Na", "8c", 0.25, 0.25, 0.25], ["Te", "4a", 0, 0, 0]], "relaxed_in": "r²SCAN+rVV10", "starting_structure": "a measured one from the Crystallography Open Database"}, "ground_state": {"method": "r²SCAN+rVV10", "program": "dft", "energy_above_hull_meV_per_atom": 0, "magnetic_order": "none"}, "notes_on_the_results": {"notes": ["The conductivity would be 16% higher without four-phonon scattering, and 2% lower in the relaxation-time approximation.", "Our own correction for the longest sound waves, which phono3py's mesh samples poorly, gives 10% of the conductivity.", "The grains' walls are taken to scatter every phonon. The conductivity in grains includes 0.11 W/(m K) of tunnelling, which was calculated again with the walls' scattering added to the modes' widths.", "By the fitted force constants, the lowest optical mode at Γ is 145 cm⁻¹, with 74% of its kinetic energy on Na and 26% on Te; and the lowest mode of the waves that double the cell, at L, is 48 cm⁻¹, moving the atoms mostly across the wavevector, with 83% of its kinetic energy on Te and 17% on Na. A mode can be low because its atoms are heavy, so these shares needn't show which atom is held most loosely.", "A separate calculation of its harmonic spectrum, by frozen waves, found no imaginary mode at its own wavevectors.", "The remaining notes are on the crystal's structure and ground state.", "Learned potentials relaxed some other structures of this formula and put them higher, and DFT didn't calculate them, so one may still be lower."]}, "run_times": {"this_property": ["Drawing of randomly displaced supercells: 1 s on 4 vCPUs (AMD EPYC).", "r²SCAN+rVV10 single point, 50 runs: from 5 s (30 atoms, 2×2×2 k-mesh) to 22 s (30 atoms, 30 k-points) on 16 vCPUs (AMD EPYC), summing to 7.6 min.", "r²SCAN+rVV10 single point, 24 runs: from 9 s (18 atoms, 2×2×2 k-mesh) to 20 s (21 atoms, 12 k-points) on 4 vCPUs (AMD EPYC), summing to 6.0 min.", "r²SCAN DFPT permittivity and Born charges with their ground state (3 atoms, 6×6×6 k-mesh, further k-points of its own for the field's response): 15 s on 4 vCPUs (AMD EPYC).", "phono3py and FourPhonon, phonon Boltzmann transport with three-phonon scattering and randomly sampled four-phonon processes, after a fit of force constants to given forces (3 atoms, 4,913 three-phonon q-points): 80 s on 16 vCPUs (AMD EPYC).", "Together these used 2.8 vCPU-hours."]}}